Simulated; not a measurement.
{"material": "amorphous Ba₀.₆La₀.₄O₁.₂ on InGaAs₂", "family": "amorphous insulators on silicon, germanium and other cubic channels", "design": {"channel": "InGaAs2", "host": "Ba", "guest": "La", "share": 0.4, "nitrogen": 0}, "what": "one periodic stack of amorphous Ba₀.₆La₀.₄O₁.₂ and InGaAs₂(001), with two interfaces", "formula": "Ba33Ga24In24La22As40O78", "method": "A stack is periodic, with two abrupt interfaces on InGaAs₂(001), and has no native oxide, interlayer, hydrogen or fixed charge. Both of the channel's faces end in Ga and In. The insulator has just enough extra anions to take the electrons of the faces' cut bonds. The channel is an unstrained, ordered cell of eight atoms, and not a random alloy. The insulator was melted and quenched between the faces by the learned potential PET-MAD, with every mass set to 25 u, under restraints that keep the channel whole, its back bonds free of anions, the anions apart and the film unpolarised. Then r²SCAN relaxed it for up to about eight steps at one k-point, with the channel's inner planes held, and lined up the two sides by the potentials at their atoms. The insulator's edges are medians over 6 cells of the glass alone, which PET-MAD quenched and r²SCAN relaxed. They are from PBE0 with 1/ε∞ of exact exchange, in one snapshot of PET-MAD's zero-point and 300 K vibrations. The channel's edges are HSE06's at r²SCAN's lattice, with the valence edge raised as spin–orbit coupling raises r²SCAN's. The code is our DFT code, but for the channel's lattice and spin–orbit shift and the glass's ε∞, which are VASP's.", "check_against_measurements": {"summary": "This method failed its check, against internal photoemission from one group on 12 channels and photoemission from seven groups on silicon. Between channels, a change in the insulator's conduction edge over the channel's valence edge was 0.68 eV off (root mean square), where 0.5 was allowed and predicting no change gives 0.70. A change of insulator was 0.69 eV off for electrons, against 0.64, and 0.87 for holes, against 0.92. Without silica, both were about twice as far off as predicting no change. Against internal photoemission, the conduction edges of insulators other than silica lay 0.5 eV too low on silicon, on average, and 0.5 eV too high on germanium. Barriers for holes were 0.7 eV too high on average, and Al₂O₃'s and HfO₂'s on silicon 0.9 to 2.3 eV too high. Nine of the alloy channels weren't compared, SiGe among them. The channel's gap, which the barrier for electrons subtracts, is unchecked, as are the density, the permittivity and the bonds.", "properties": {}}, "caveats": ["The potential feels no long-range field, and it sets where the ions near the interface end up, and so the interface's dipole. Melting eight pairs again in r²SCAN moved their mean barriers by up to 0.7 eV, and the standard errors leave that out.", "A stack has a gap if r²SCAN gives it over 0.3 eV at its one k-point. The others are averaged in, and the mean is unsound if they are the majority.", "By our own rule, a cell is partly crystallised if its cations' strongest Bragg peak is over half a perfect crystal's. Glassy ones have 0.15 to 0.4 of it, and some lie between.", "The hybrid's gaps of these glasses can miss those of real films by about 2 eV either way. Silica's is 9.9 eV against a measured 8.9 (Afanas'ev and Stesmans, 2000)."], "this_stack": {"electron_barrier_ev": 2.194, "hole_barrier_ev": 1.4, "r2scan_gap_at_one_k_point_ev": 1.514}, "mean_of_all_stacks": {"electron_barrier_ev": 1.946, "hole_barrier_ev": 1.646, "percent_with_a_gap": 100.0}, "partly_crystallised": false, "strongest_bragg_peak_of_the_cations": 0.407, "mean_atom_of_the_channel_faces": {"bonds_to_insulator_anions": 1.938, "bonds_to_insulator_cations": 0.0, "bonds_along_the_face": 0.0, "share_with_under_four_bonds": 0.062}, "largest_force_left_ev_angstrom": 0.363, "quench_ps": 14.1, "structure_from_learned_potential": {"lattice_angstrom": [[11.782, 0.0, 0.0], [0.0, 11.782, 0.0], [0.0, 0.0, 37.392]], "sites_fractional": [["Ga", 0.9856, 0.0053, 0.3929], ["In", 0.2795, 0.2619, 0.3948], ["Ga", 0.0037, 0.4984, 0.3943], ["In", 0.2484, 0.7774, 0.4005], ["Ga", 0.4829, 0.9766, 0.3989], ["In", 0.791, 0.2747, 0.3954], ["Ga", 0.4694, 0.4729, 0.3797], ["In", 0.7786, 0.7884, 0.4021], ["As", 0.1209, 0.3682, 0.3563], ["As", 0.3985, 0.1239, 0.356], ["As", 0.1121, 0.8809, 0.3557], ["As", 0.3734, 0.6377, 0.3575], ["As", 0.628, 0.3737, 0.3545], ["As", 0.8813, 0.1301, 0.3519], ["As", 0.6153, 0.8687, 0.3594], ["As", 0.8895, 0.6374, 0.3594], ["Ga", 0.004, 0.2511, 0.3143], ["In", 0.2529, 0.0044, 0.3164], ["Ga", 0.0014, 0.7522, 0.3158], ["In", 0.2474, 0.5001, 0.3155], ["Ga", 0.5039, 0.2494, 0.3145], ["In", 0.742, 0.9962, 0.3159], ["Ga", 0.5026, 0.751, 0.316], ["In", 0.7589, 0.5109, 0.316], ["As", 0.1151, 0.125, 0.2757], ["As", 0.385, 0.375, 0.2757], ["As", 0.1151, 0.625, 0.2757], ["As", 0.385, 0.875, 0.2757], ["As", 0.6151, 0.125, 0.2757], ["As", 0.885, 0.375, 0.2757], ["As", 0.6151, 0.625, 0.2757], ["As", 0.885, 0.875, 0.2757], ["Ga", 0.0, 0.0, 0.2363], ["In", 0.25, 0.25, 0.2363], ["Ga", 0.0, 0.5, 0.2363], ["In", 0.25, 0.75, 0.2363], ["Ga", 0.5, 0.0, 0.2363], ["In", 0.75, 0.25, 0.2363], ["Ga", 0.5, 0.5, 0.2363], ["In", 0.75, 0.75, 0.2363], ["As", 0.1151, 0.375, 0.1969], ["As", 0.385, 0.125, 0.1969], ["As", 0.1151, 0.875, 0.1969], ["As", 0.385, 0.625, 0.1969], ["As", 0.6151, 0.375, 0.1969], ["As", 0.885, 0.125, 0.1969], ["As", 0.6151, 0.875, 0.1969], ["As", 0.885, 0.625, 0.1969], ["Ga", 0.0, 0.25, 0.1575], ["In", 0.25, 0.0, 0.1575], ["Ga", 0.0, 0.75, 0.1575], ["In", 0.25, 0.5, 0.1575], ["Ga", 0.5, 0.25, 0.1575], ["In", 0.75, 0.0, 0.1575], ["Ga", 0.5, 0.75, 0.1575], ["In", 0.75, 0.5, 0.1575], ["As", 0.1151, 0.125, 0.1182], ["As", 0.385, 0.375, 0.1182], ["As", 0.1151, 0.625, 0.1182], ["As", 0.385, 0.875, 0.1182], ["As", 0.6151, 0.125, 0.1182], ["As", 0.885, 0.375, 0.1182], ["As", 0.6151, 0.625, 0.1182], ["As", 0.885, 0.875, 0.1182], ["Ga", 0.0022, 0.9985, 0.0789], ["In", 0.2514, 0.2483, 0.0779], ["Ga", 0.0009, 0.5031, 0.0789], ["In", 0.2468, 0.7514, 0.0781], ["Ga", 0.502, 0.0006, 0.0773], ["In", 0.751, 0.2473, 0.0792], ["Ga", 0.4974, 0.5033, 0.0798], ["In", 0.7488, 0.7517, 0.0773], ["As", 0.1196, 0.3829, 0.0394], ["As", 0.3906, 0.1283, 0.036], ["As", 0.115, 0.8783, 0.0359], ["As", 0.3815, 0.6234, 0.0392], ["As", 0.614, 0.3778, 0.0419], ["As", 0.8889, 0.1235, 0.0397], ["As", 0.6199, 0.8796, 0.0346], ["As", 0.8867, 0.6272, 0.0373], ["Ga", 0.9932, 0.2647, 0.0038], ["In", 0.2708, 0.9857, 0.998], ["Ga", 0.9854, 0.764, 0.9965], ["In", 0.275, 0.4771, 0.998], ["Ga", 0.4987, 0.2723, 0.999], ["In", 0.7743, 0.9947, 0.9961], ["Ga", 0.4875, 0.7527, 0.9998], ["In", 0.7645, 0.4777, 0.0031], ["O", 0.0282, 0.9576, 0.8731], ["O", 0.7609, 0.0619, 0.5192], ["O", 0.8153, 0.8354, 0.7222], ["O", 0.8826, 0.921, 0.4203], ["O", 0.064, 0.5155, 0.8719], ["O", 0.8134, 0.5164, 0.5196], ["La", 0.075, 0.3161, 0.4553], ["O", 0.7575, 0.0514, 0.9425], ["O", 0.5704, 0.2195, 0.9591], ["O", 0.0392, 0.7028, 0.9555], ["Ba", 0.2814, 0.2272, 0.805], ["O", 0.8321, 0.3197, 0.5845], ["O", 0.455, 0.0502, 0.8821], ["O", 0.095, 0.2316, 0.5788], ["Ba", 0.0181, 0.0187, 0.941], ["La", 0.5275, 0.2256, 0.4457], ["Ba", 0.5634, 0.8154, 0.486], ["La", 0.774, 0.9421, 0.5687], ["Ba", 0.505, 0.0087, 0.7932], ["O", 0.9479, 0.2468, 0.4936], ["O", 0.397, 0.368, 0.9774], ["O", 0.3818, 0.3814, 0.8848], ["Ba", 0.7291, 0.415, 0.6397], ["O", 0.5999, 0.0851, 0.7375], ["O", 0.7256, 0.4958, 0.9487], ["Ba", 0.3219, 0.2553, 0.5208], ["O", 0.2646, 0.7657, 0.8777], ["Ba", 0.7552, 0.5232, 0.8561], ["O", 0.829, 0.5204, 0.6916], ["O", 0.0879, 0.5221, 0.4343], ["O", 0.0246, 0.2951, 0.6602], ["O", 0.1809, 0.4131, 0.8138], ["Ba", 0.5401, 0.7954, 0.6135], ["La", 0.9128, 0.1874, 0.6175], ["O", 0.9502, 0.0125, 0.5902], ["O", 0.3891, 0.5993, 0.7242], ["O", 0.8887, 0.7955, 0.5489], ["La", 0.2689, 0.9882, 0.6506], ["O", 0.2768, 0.3139, 0.7418], ["O", 0.879, 0.8643, 0.9778], ["O", 0.0451, 0.0999, 0.4276], ["Ba", 0.8897, 0.5039, 0.7575], ["La", 0.5075, 0.2431, 0.8676], ["La", 0.7668, 0.2744, 0.9342], ["O", 0.2106, 0.4848, 0.6498], ["Ba", 0.2458, 0.2618, 0.9301], ["O", 0.2656, 0.0381, 0.5141], ["O", 0.6273, 0.5625, 0.603], ["Ba", 0.0469, 0.8073, 0.7259], ["Ba", 0.0215, 0.7336, 0.8572], ["O", 0.3798, 0.6716, 0.5958], ["O", 0.3896, 0.8623, 0.9819], ["La", 0.2034, 0.0002, 0.459], ["O", 0.7725, 0.8046, 0.62], ["Ba", 0.7392, 0.1898, 0.7851], ["La", 0.7645, 0.8206, 0.781], ["O", 0.5457, 0.0322, 0.4396], ["O", 0.9659, 0.8458, 0.7957], ["O", 0.132, 0.6603, 0.5238], ["O", 0.5304, 0.6765, 0.9596], ["La", 0.5224, 0.4896, 0.927], ["Ba", 0.5184, 0.017, 0.9457], ["Ba", 0.422, 0.5399, 0.6554], ["Ba", 0.7525, 0.5092, 0.4588], ["Ba", 0.0116, 0.4848, 0.9376], ["Ba", 0.9728, 0.7642, 0.4878], ["O", 0.2437, 0.0162, 0.9432], ["O", 0.4612, 0.9694, 0.6579], ["Ba", 0.7455, 0.7145, 0.9411], ["O", 0.7352, 0.7201, 0.4506], ["O", 0.9285, 0.5696, 0.6072], ["O", 0.3748, 0.3298, 0.5845], ["O", 0.3635, 0.5863, 0.8095], ["O", 0.5866, 0.7326, 0.6797], ["Ba", 0.8022, 0.9587, 0.8748], ["O", 0.8172, 0.7486, 0.88], ["O", 0.3541, 0.9099, 0.4163], ["O", 0.1712, 0.9763, 0.7027], ["O", 0.1768, 0.4031, 0.4992], ["O", 0.8983, 0.3997, 0.416], ["Ba", 0.677, 0.9867, 0.682], ["Ba", 0.0056, 0.4384, 0.5503], ["Ba", 0.4591, 0.7469, 0.8458], ["O", 0.0317, 0.9768, 0.4957], ["O", 0.8491, 0.3708, 0.8116], ["O", 0.7188, 0.9962, 0.8153], ["Ba", 0.0174, 0.788, 0.6054], ["O", 0.4031, 0.6587, 0.5021], ["La", 0.2609, 0.9901, 0.8767], ["O", 0.5562, 0.5968, 0.8803], ["La", 0.2321, 0.5901, 0.4783], ["O", 0.533, 0.3413, 0.6626], ["O", 0.0644, 0.2147, 0.9642], ["Ba", 0.115, 0.1932, 0.7148], ["O", 0.7238, 0.2455, 0.4452], ["O", 0.2298, 0.5063, 0.9451], ["O", 0.0802, 0.5688, 0.7327], ["O", 0.5244, 0.2292, 0.809], ["O", 0.7248, 0.1099, 0.6275], ["O", 0.2639, 0.2046, 0.4469], ["La", 0.8755, 0.0741, 0.4711], ["La", 0.2151, 0.3147, 0.622], ["La", 0.7749, 0.6425, 0.5689], ["O", 0.1822, 0.7809, 0.4513], ["Ba", 0.448, 0.225, 0.71], ["O", 0.7525, 0.628, 0.792], ["Ba", 0.4662, 0.5238, 0.5568], ["O", 0.6324, 0.8009, 0.5493], ["O", 0.2619, 0.9956, 0.814], ["Ba", 0.2539, 0.7268, 0.943], ["La", 0.0636, 0.0078, 0.8119], ["O", 0.5527, 0.7951, 0.7782], ["O", 0.9074, 0.3178, 0.8962], ["La", 0.1005, 0.0518, 0.5521], ["O", 0.6427, 0.3506, 0.8922], ["Ba", 0.2889, 0.7902, 0.5484], ["Ba", 0.7402, 0.2818, 0.5251], ["La", 0.2456, 0.5048, 0.7556], ["La", 0.7843, 0.7078, 0.6738], ["O", 0.9928, 0.7203, 0.6691], ["Ba", 0.5466, 0.5752, 0.7704], ["O", 0.4059, 0.3834, 0.4131], ["O", 0.1978, 0.9367, 0.5946], ["La", 0.0106, 0.3267, 0.8423], ["O", 0.527, 0.2957, 0.4992], ["O", 0.0296, 0.1778, 0.7896], ["O", 0.186, 0.1741, 0.8681], ["O", 0.875, 0.3502, 0.9849], ["Ba", 0.4426, 0.8086, 0.7177], ["La", 0.0254, 0.5241, 0.6653], ["Ba", 0.5137, 0.191, 0.6173], ["La", 0.2618, 0.5181, 0.858], ["O", 0.2949, 0.1786, 0.6583]]}, "structure_after_r2scan": {"lattice_angstrom": [[11.782, 0.0, 0.0], [0.0, 11.782, 0.0], [0.0, 0.0, 37.392]], "sites_fractional": [["Ga", 0.9809, 0.0019, 0.3919], ["In", 0.2733, 0.2563, 0.3943], ["Ga", 0.9964, 0.4938, 0.3934], ["In", 0.2452, 0.7716, 0.3995], ["Ga", 0.4791, 0.9712, 0.3977], ["In", 0.7786, 0.2717, 0.3949], ["Ga", 0.467, 0.4683, 0.379], ["In", 0.7726, 0.7829, 0.4016], ["As", 0.1168, 0.3652, 0.3558], ["As", 0.396, 0.122, 0.355], ["As", 0.1095, 0.8778, 0.355], ["As", 0.3728, 0.6348, 0.357], ["As", 0.6247, 0.3721, 0.3521], ["As", 0.8773, 0.1297, 0.3519], ["As", 0.6121, 0.8644, 0.3583], ["As", 0.8885, 0.6371, 0.3584], ["Ga", 0.0011, 0.2488, 0.3145], ["In", 0.2506, 0.0018, 0.3167], ["Ga", 0.0007, 0.7514, 0.3155], ["In", 0.2452, 0.4973, 0.316], ["Ga", 0.5008, 0.2473, 0.3142], ["In", 0.7407, 0.9944, 0.3165], ["Ga", 0.5008, 0.7486, 0.3157], ["In", 0.7582, 0.5106, 0.3161], ["As", 0.1151, 0.125, 0.2757], ["As", 0.385, 0.375, 0.2757], ["As", 0.1151, 0.625, 0.2757], ["As", 0.385, 0.875, 0.2757], ["As", 0.6151, 0.125, 0.2757], ["As", 0.885, 0.375, 0.2757], ["As", 0.6151, 0.625, 0.2757], ["As", 0.885, 0.875, 0.2757], ["Ga", 0.0, 0.0, 0.2363], ["In", 0.25, 0.25, 0.2363], ["Ga", 0.0, 0.5, 0.2363], ["In", 0.25, 0.75, 0.2363], ["Ga", 0.5, 0.0, 0.2363], ["In", 0.75, 0.25, 0.2363], ["Ga", 0.5, 0.5, 0.2363], ["In", 0.75, 0.75, 0.2363], ["As", 0.1151, 0.375, 0.1969], ["As", 0.385, 0.125, 0.1969], ["As", 0.1151, 0.875, 0.1969], ["As", 0.385, 0.625, 0.1969], ["As", 0.6151, 0.375, 0.1969], ["As", 0.885, 0.125, 0.1969], ["As", 0.6151, 0.875, 0.1969], ["As", 0.885, 0.625, 0.1969], ["Ga", 0.0, 0.25, 0.1575], ["In", 0.25, 0.0, 0.1575], ["Ga", 0.0, 0.75, 0.1575], ["In", 0.25, 0.5, 0.1575], ["Ga", 0.5, 0.25, 0.1575], ["In", 0.75, 0.0, 0.1575], ["Ga", 0.5, 0.75, 0.1575], ["In", 0.75, 0.5, 0.1575], ["As", 0.1151, 0.125, 0.1182], ["As", 0.385, 0.375, 0.1182], ["As", 0.1151, 0.625, 0.1182], ["As", 0.385, 0.875, 0.1182], ["As", 0.6151, 0.125, 0.1182], ["As", 0.885, 0.375, 0.1182], ["As", 0.6151, 0.625, 0.1182], ["As", 0.885, 0.875, 0.1182], ["Ga", 0.0025, 0.9971, 0.0785], ["In", 0.2499, 0.2487, 0.0782], ["Ga", 0.9977, 0.5058, 0.0795], ["In", 0.2453, 0.7533, 0.078], ["Ga", 0.5003, 0.0019, 0.077], ["In", 0.7513, 0.2474, 0.0787], ["Ga", 0.499, 0.5016, 0.0794], ["In", 0.7464, 0.7528, 0.0771], ["As", 0.116, 0.3854, 0.0418], ["As", 0.3847, 0.1266, 0.0361], ["As", 0.1117, 0.8748, 0.0356], ["As", 0.3837, 0.6267, 0.0408], ["As", 0.6148, 0.3759, 0.041], ["As", 0.8895, 0.1219, 0.0399], ["As", 0.6166, 0.8818, 0.0351], ["As", 0.883, 0.6266, 0.0377], ["Ga", 0.9909, 0.268, 0.0054], ["In", 0.264, 0.983, 0.9967], ["Ga", 0.9789, 0.763, 0.9957], ["In", 0.2707, 0.4834, 0.0016], ["Ga", 0.4939, 0.2703, 0.9993], ["In", 0.7752, 0.9919, 0.9963], ["Ga", 0.4837, 0.7554, 0.9997], ["In", 0.7637, 0.4775, 0.0015], ["O", 0.0466, 0.9647, 0.8675], ["O", 0.7502, 0.0459, 0.5167], ["O", 0.8088, 0.8241, 0.7223], ["O", 0.8773, 0.9157, 0.4179], ["O", 0.0275, 0.4933, 0.8719], ["O", 0.7932, 0.4997, 0.5196], ["La", 0.0643, 0.3099, 0.4546], ["O", 0.7469, 0.0514, 0.944], ["O", 0.5462, 0.2134, 0.957], ["O", 0.0221, 0.6866, 0.956], ["Ba", 0.2648, 0.218, 0.8007], ["O", 0.8104, 0.303, 0.5839], ["O", 0.463, 0.0311, 0.8807], ["O", 0.0731, 0.2159, 0.5773], ["Ba", 0.0044, 0.0639, 0.9336], ["La", 0.5113, 0.2155, 0.4471], ["Ba", 0.5555, 0.805, 0.4862], ["La", 0.756, 0.9304, 0.5691], ["Ba", 0.4944, 0.9957, 0.7981], ["O", 0.9323, 0.2411, 0.491], ["O", 0.3998, 0.3811, 0.9821], ["O", 0.382, 0.4032, 0.8903], ["Ba", 0.713, 0.4025, 0.6393], ["O", 0.5804, 0.0738, 0.7389], ["O", 0.7327, 0.4941, 0.947], ["Ba", 0.3049, 0.2454, 0.5214], ["O", 0.2437, 0.7022, 0.8767], ["Ba", 0.7483, 0.5245, 0.8547], ["O", 0.813, 0.509, 0.692], ["O", 0.0782, 0.5169, 0.4337], ["O", 0.0015, 0.2819, 0.6585], ["O", 0.1548, 0.4006, 0.8112], ["Ba", 0.5268, 0.7815, 0.6152], ["La", 0.8934, 0.17, 0.6159], ["O", 0.9362, 0.9959, 0.5892], ["O", 0.3751, 0.5916, 0.7235], ["O", 0.8696, 0.7793, 0.547], ["La", 0.2531, 0.9688, 0.6524], ["O", 0.2625, 0.3061, 0.7385], ["O", 0.8816, 0.8687, 0.9762], ["O", 0.0409, 0.0954, 0.4262], ["Ba", 0.8774, 0.4953, 0.7571], ["La", 0.4797, 0.2404, 0.87], ["La", 0.7489, 0.2668, 0.9337], ["O", 0.1918, 0.4669, 0.648], ["Ba", 0.2652, 0.2688, 0.938], ["O", 0.2561, 0.0271, 0.5135], ["O", 0.609, 0.5537, 0.6052], ["Ba", 0.0339, 0.7865, 0.7245], ["Ba", 0.0147, 0.7221, 0.8577], ["O", 0.3649, 0.6572, 0.598], ["O", 0.3803, 0.8577, 0.9805], ["La", 0.194, 0.9915, 0.4588], ["O", 0.7585, 0.786, 0.6182], ["Ba", 0.7093, 0.1852, 0.7846], ["La", 0.7526, 0.809, 0.7808], ["O", 0.5451, 0.0236, 0.4379], ["O", 0.9562, 0.8181, 0.7956], ["O", 0.1254, 0.6624, 0.5236], ["O", 0.5392, 0.6817, 0.9614], ["La", 0.5231, 0.4964, 0.9264], ["Ba", 0.5194, 0.004, 0.9447], ["Ba", 0.4004, 0.5208, 0.6555], ["Ba", 0.7417, 0.4977, 0.4581], ["Ba", 0.0035, 0.4694, 0.9388], ["Ba", 0.9611, 0.7546, 0.4875], ["O", 0.2326, 0.0219, 0.9436], ["O", 0.4464, 0.9768, 0.6572], ["Ba", 0.7484, 0.7168, 0.9383], ["O", 0.7288, 0.7126, 0.4493], ["O", 0.9095, 0.5525, 0.6058], ["O", 0.3565, 0.3141, 0.5845], ["O", 0.3498, 0.5649, 0.8094], ["O", 0.5789, 0.7482, 0.6823], ["Ba", 0.8043, 0.9679, 0.8713], ["O", 0.8158, 0.7599, 0.8777], ["O", 0.3485, 0.9064, 0.4139], ["O", 0.1636, 0.961, 0.7073], ["O", 0.1605, 0.3961, 0.4988], ["O", 0.8896, 0.3952, 0.4135], ["Ba", 0.6604, 0.9737, 0.6825], ["Ba", 0.9846, 0.4197, 0.5502], ["Ba", 0.4386, 0.7312, 0.8453], ["O", 0.0223, 0.9675, 0.4941], ["O", 0.8335, 0.358, 0.8106], ["O", 0.7161, 0.9886, 0.8131], ["Ba", 0.0031, 0.7707, 0.6027], ["O", 0.3943, 0.6461, 0.5024], ["La", 0.2607, 0.0015, 0.8779], ["O", 0.5677, 0.6106, 0.8827], ["La", 0.2212, 0.5842, 0.4791], ["O", 0.5197, 0.3172, 0.6609], ["O", 0.0738, 0.2348, 0.9662], ["Ba", 0.1012, 0.1824, 0.7116], ["O", 0.7048, 0.252, 0.4438], ["O", 0.217, 0.5053, 0.9499], ["O", 0.0662, 0.5547, 0.7299], ["O", 0.5053, 0.222, 0.8121], ["O", 0.7067, 0.0789, 0.6211], ["O", 0.2601, 0.199, 0.446], ["La", 0.8666, 0.0645, 0.4705], ["La", 0.1945, 0.2964, 0.6208], ["La", 0.7576, 0.6295, 0.5691], ["O", 0.1779, 0.7726, 0.4495], ["Ba", 0.4284, 0.2004, 0.7071], ["O", 0.736, 0.6153, 0.7916], ["Ba", 0.451, 0.5102, 0.5585], ["O", 0.6095, 0.7938, 0.5498], ["O", 0.2626, 0.9842, 0.8157], ["Ba", 0.2333, 0.7199, 0.9428], ["La", 0.0664, 0.9783, 0.8053], ["O", 0.5343, 0.7828, 0.7803], ["O", 0.9028, 0.2456, 0.8977], ["La", 0.0876, 0.0351, 0.5524], ["O", 0.6321, 0.3461, 0.8918], ["Ba", 0.2875, 0.7829, 0.5497], ["Ba", 0.7225, 0.2676, 0.5243], ["La", 0.2308, 0.4933, 0.7547], ["La", 0.7718, 0.6981, 0.6734], ["O", 0.979, 0.7076, 0.667], ["Ba", 0.5314, 0.5624, 0.77], ["O", 0.4028, 0.3755, 0.4108], ["O", 0.1866, 0.9244, 0.5951], ["La", 0.9895, 0.3106, 0.8403], ["O", 0.51, 0.2821, 0.5006], ["O", 0.0351, 0.1613, 0.7946], ["O", 0.2502, 0.1879, 0.8729], ["O", 0.8667, 0.3413, 0.9853], ["Ba", 0.4241, 0.802, 0.7203], ["La", 0.0079, 0.5088, 0.6641], ["Ba", 0.5005, 0.1676, 0.6147], ["La", 0.2401, 0.5023, 0.8578], ["O", 0.2574, 0.1588, 0.6597]]}, "definitions": "The barrier for holes is the channel's valence edge less the insulator's, and that for electrons is the insulator's conduction edge less the channel's. By our own rule, the glass's valence edge passes over one filled level for every 20 anions, which in oxides usually puts it 0.2 to 0.7 eV under the highest, and with nitrogen can put it further. Its conduction edge passes over up to as many empty levels that are spread over fewer than ten atoms.", "run_times": ["r²SCAN and HSE06 on the channel's crystal in our DFT code (8 atoms): 279 s on 16 vCPUs (AMD EPYC).", "melt, quench and vibrations of the glass with PET-MAD, 6 runs (88 atoms): 822 to 1,468 s each on 4 vCPUs (AMD EPYC, Intel Xeon).", "r²SCAN relaxation of the glass in our DFT code, 6 runs (88 atoms): 167 to 626 s each on 16 vCPUs (AMD EPYC, Intel Xeon).", "levels of the glass in our DFT code, once with HSE06 and twice with dielectric-dependent PBE0, 6 runs (88 atoms): 311 to 459 s each on 16 vCPUs (AMD EPYC, Intel Xeon).", "melt and quench of the insulator on the channel with PET-MAD, 10 runs (221 atoms): 669 to 2,112 s each on 16 vCPUs (AMD EPYC, Intel Xeon).", "r²SCAN relaxation of the stack in our DFT code, 10 runs (221 atoms): 348 to 689 s each on 16 vCPUs (AMD EPYC, Intel Xeon)."]}